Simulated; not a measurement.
{"formula": "CrPd8Au2", "space_group": "C2/m", "property": "magnetic moments under pressure", "method": {"name": "r²SCAN, from cells of slightly less and more volume with the shape and atoms relaxed, at 0 K", "program": "dft", "known_error": "In our tests of r²SCAN on three strongly magnetic metals, the net moment's fall with pressure was within 12% of the measured one in two of them, but three times too small in YFe₂, and in 29 crystals whose d ln m/d ln V was 1 or more, another meta-GGA found no magnetic order in half, and typically differed by a factor of two in the rest."}, "notes": ["The values leave out spin–orbit coupling.", "The remaining notes are on the crystal's structure and ground state.", "r²SCAN puts the magnetic metals Cr, Fe and Co too low in energy beside many of their compounds, so one that has been made can seem unstable, most of all where that element is among its competing phases.", "r²SCAN can give a metal moments that are too large, or that the real one lacks, and can choose the wrong order."], "caution": "The crystal's structure or ground state is in some doubt; see the notes after the results.", "values": {"log_moment_slope_with_log_volume": 1.65, "hydrostatic_bulk_modulus_GPa": 172}, "structure": {"cell": {"a": 14.181, "b": 3.947, "c": 6.248, "beta": 105.7}, "sites": [["Cr", "2a", 0, 0, 0], ["Pd", "4i", 0.0874, 0, 0.4444], ["Pd", "4i", 0.1785, 0, 0.9087], ["Pd", "4i", 0.3683, 0, 0.8272], ["Pd", "4i", 0.4555, 0, 0.2719], ["Au", "4i", 0.2737, 0, 0.3609]], "relaxed_in": "r²SCAN", "starting_structure": "a calculated one from the Alexandria database"}, "ground_state": {"method": "r²SCAN", "program": "dft", "energy_above_hull_meV_per_atom": 9, "magnetic_order": "ferromagnetic", "kind_of_order_is_decided_in_this_method": false}, "notes_on_the_results": {"notes": ["With 2% less and more volume (steps of 0.02 in ln V), and the shape and atoms relaxed, in the same magnetic order, the pressure changes by +3.63 and −3.24 GPa, which is a bulk modulus of 172 GPa. Each 1% of volume changes a by 0.34%, b by 0.35% and c by 0.31%, and the angles too.", "The integral of the spin density's size, which is 0.41 μB per atom, changes by −3.29% when squeezed and by +3.31% when stretched, so d ln m/d ln V is 1.65. The net moment changes by +0.040 and −0.040 μB per formula unit.", "The remaining notes are on the crystal's structure and ground state.", "The magnetic order is undecided, since the lowest states are too close to rank with confidence."]}, "run_times": {"this_property": ["r²SCAN relaxation in a fixed cell, 9 runs (11 atoms, 600 k-points, spin-polarised): from 39 s (2 steps) to 3.0 min (3 steps) on 16 vCPUs, summing to 11 min."]}}